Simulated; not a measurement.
{"film": "amorphous Hf₂Si₂O₅N₂", "guest": "Re", "charge": "+1", "method": "Plane-wave PAW DFT in our DFT code, at Γ, in fixed periodic cells with one added atom of the guest. Many starts were proposed by a learned potential, and r²SCAN found every structure here, with a cutoff of 330 eV, coarse grids and a held total spin. Energies are single points at those structures, with a free spin and the program's search for lower electronic states, in r²SCAN, r²SCAN+rVV10 and PBEsol at 570 eV, and in HSE06 and DD-PBE0 at 510 eV. (The cutoffs are smooth, and the program's warnings quote their upper ends, 10% higher.) Another method may prefer another site, spin or path than r²SCAN's. DD-PBE0 is PBE0 with 1/ε∞ of exact exchange, here 0.27. A full shell with a wide gap was tested for a magnetic state only in r²SCAN. There is no spin–orbit coupling, and no thermal or zero-point term. A cell's highest filled and lowest empty Kohn–Sham levels are given where they lie at the guest, shifted for its images, which can put them outside the gap.", "cells": "The film is modelled by 6 periodic cells, with no surface, which were chosen from 12 for a low energy, a wide gap and few dangling bonds. First the learned potential PET-MAD-S 1.6 quenched them from the melt at a median rate of about 70 K/ps, with springs to keep hot anions from pairing. r²SCAN, in an earlier build of our DFT code, then aged each by keeping whichever of over 100 local disturbances lowered it, and r²SCAN+rVV10 relaxed it to zero stress. This record uses 2 of them.", "check_against_measurements": "This film and charge haven't been checked. In the method's main check, which it missed, singly charged ions' barriers in SiO₂ and As₂Se₃ were about a quarter too low. Six looser comparisons were from 56% too low to 31% too high, and four disputed or doubtful measurements were missed by factors of 2 to 9.", "known_errors": "Cells' barriers scatter by a median 21% of their mean. A missed chain leaves a barrier too high, and a missed site too low. Searched twice as hard from another seed, 11 barriers under 2.8 eV moved by a mean of 7% (37% at worst). Higher ones are usually too high: 11 moved by a mean of 12% (39% at worst), mostly downwards. The RPA, at r²SCAN's structures, differed from 113 full shells' barriers by a mean of 4%, and VASP's r²SCAN from 14 barriers by 1%. In cells four times as large, 9 barriers at charge +1 moved by a mean of 1.4%, and 3 other saddles weren't found again. Real films have rarer and deeper traps, and other defects, than a few small cells do.", "film_alone": {"atoms_in_a_cell": {"Hf": 20, "N": 20, "O": 50, "Si": 20}, "density_g_per_cm3": 6.31, "r²SCAN_permittivity_at_Γ_as_a_median_of_three_cells": {"static": 11.9, "optical": 3.76}, "gap_at_Γ_eV": {"r²SCAN": 3.48, "r²SCAN+rVV10": 3.44, "PBEsol": 3.03, "HSE06": 4.38, "DD-PBE0": 5.3}}, "definitions": "A cell's barrier is the highest top on the lowest chain of hops found that takes the guest from its lowest site to a site at least 10 Å away, and counts from the lowest site. The search, in r²SCAN, pulled the guest from the low sites in many directions, ran elastic bands between some of them, converged the saddles that mattered, and relaxed to both sides of each. The other methods were run only at the first site and r²SCAN's one or two highest tops, so they can miss their own highest. It's that atom's own barrier, with no field and no other defect. The charge is the whole cell's, and the barrier has no correction for its images. The film's strain energy is that of its atoms as they stand, with the guest taken away, over the untouched film. Its lasting change compares the last site with the first, each emptied and relaxed. Two of the film's atoms count as bonded up to 0.33 Å over their covalent radii's sum, unless both are Si, Ge, B or P and they share two or more N, O or C neighbours. A bond is listed as broken or made only if their distance also changes by over 0.5 Å, and a metal's contacts with metals, Si or Ge aren't listed.", "this_charge's_mean_energy_over_the_stablest_at_mid-gap_eV": {"r²SCAN": 0.0, "HSE06": 0.16}, "mean_barrier_eV": {"r²SCAN": 2.94, "r²SCAN+rVV10": 2.92, "PBEsol": 3.15, "HSE06": 2.97, "DD-PBE0": 2.94}, "methods_spread_percent_of_r²SCAN's": 8, "methods_agree_on_the_cells'_order": false, "rates": {"about": "log₁₀ of the rate a second of such a move, from each method's mean barrier, with an assumed prefactor of 10¹³ a second, no field, and the film and the charge unchanged. An error of 0.2 eV is 1.5 powers of ten at 400 °C.", "100 °C": {"r²SCAN": -26.7, "r²SCAN+rVV10": -26.4, "PBEsol": -29.5, "HSE06": -27.1, "DD-PBE0": -26.7, "r²SCAN's_slowest_and_fastest_cells": [-26.8, -26.5]}, "400 °C": {"r²SCAN": -9.0, "r²SCAN+rVV10": -8.9, "PBEsol": -10.6, "HSE06": -9.2, "DD-PBE0": -9.0, "r²SCAN's_slowest_and_fastest_cells": [-9.1, -8.9]}}, "by_cell": {"cell 1": {"search": "13 paths that a learned potential proposed, 380 pulls and 28 bands met 235 sites and 53 converged saddles, in 17,322 force calls, of which the last 5,208 gained little or nothing.", "barrier_eV": {"r²SCAN": 2.93, "r²SCAN+rVV10": 2.97, "PBEsol": 3.24, "HSE06": 2.94, "DD-PBE0": 2.92}, "r²SCAN": {"lowest_site": {"film's_bonds_changed": {"broken": {"Hf–N": 1, "Hf–O": 1}, "made": {"Hf–N": 1, "Hf–O": 1}}, "neighbours_Å": "O 2.01, N 2.05, O 2.08, O 2.17, Hf 2.66", "guest's_Bader_charge_e": 0.93, "cell's_moment_μB": 2.0, "guest's_Hirshfeld_moment_μB": 1.59, "highest_filled_level": {"over_the_film's_valence_edge_eV": 1.3, "share_on_the_guest": 0.5}, "lowest_empty_level": {"over_the_film's_valence_edge_eV": 2.88, "share_on_the_guest": 0.48}, "film's_strain_energy_eV": 2.42, "atoms_within_3.6_Å_of_the_guest_xyz": "O -1.82 -0.39 0.75; N -0.61 -0.49 -1.89; O 1.67 1.17 -0.41; O 0.74 0.67 1.92; Hf 0.29 2.61 0.42; Hf 2.63 -0.19 0.96; Si -2.67 1.03 0.92; O -0.68 2.75 -1.27; Hf -0.21 -2.65 -1.66; O 0.67 -3.07 0.09; O -1.66 2.21 1.52; O -2.00 -2.41 -0.74; Hf -2.93 -0.67 -1.45; Si 0.26 -0.07 3.35; O 3.09 -1.33 -0.57; Si 0.25 -0.39 -3.41; N 2.26 -2.04 1.88; O -0.14 -1.60 3.20"}, "highest_top": {"distance_from_the_lowest_site_Å": 6.2, "film's_bonds_changed_since_then": {"broken": {"Hf–O": 3, "Hf–N": 1}, "made": {"Hf–O": 4, "Hf–N": 1}}, "neighbours_Å": "O 1.92, O 1.93, Hf 2.49, O 2.75", "guest's_Bader_charge_e": 0.91, "cell's_moment_μB": 2.0, "guest's_Hirshfeld_moment_μB": 1.69, "highest_filled_level": {"over_the_film's_valence_edge_eV": 1.04, "share_on_the_guest": 0.64}, "lowest_empty_level": {"over_the_film's_valence_edge_eV": 2.7, "share_on_the_guest": 0.65}, "film's_strain_energy_eV": 3.65, "atoms_within_3.6_Å_of_the_guest_xyz": "O -1.35 1.05 0.87; O 0.39 -1.68 0.85; Hf 0.35 0.99 2.26; O 2.71 -0.42 -0.13; O -1.83 0.79 -2.13; Si -0.08 -3.24 0.48; O -0.62 -1.43 -2.90; N 2.33 0.14 2.52; N -1.06 -3.14 -0.92; O 1.25 2.88 -1.47; O 1.53 2.56 1.78; Si -1.06 0.02 -3.37"}, "hops": [{"top_eV": 1.98, "neighbours_at_the_top_Å": "O 2.02, O 2.07, N 2.10, O 2.14, Hf 2.61", "next_site_eV": 1.35, "neighbours_there_Å": "O 1.95, O 2.06, N 2.10, O 2.12, Hf 2.77", "guest_moves_Å": 2.4, "film's_largest_move_Å": 2.0, "lesser_sites_passed": 2}, {"top_eV": 1.42, "neighbours_at_the_top_Å": "O 2.00, O 2.16, O 2.19, N 2.37, N 2.44, Si 2.51, Hf 2.67, Hf 2.76", "next_site_eV": 1.44, "neighbours_there_Å": "O 2.05, O 2.08, O 2.15, N 2.17, Hf 2.67, O 2.73", "guest_moves_Å": 1.1, "film's_largest_move_Å": 0.6, "lesser_sites_passed": 1}, {"top_eV": 2.08, "neighbours_at_the_top_Å": "O 2.07, N 2.13, O 2.27, O 2.42, O 2.47", "next_site_eV": 1.11, "neighbours_there_Å": "O 2.05, O 2.10, N 2.28, N 2.31, Hf 2.59", "guest_moves_Å": 1.5, "film's_largest_move_Å": 0.6, "lesser_sites_passed": 1}, {"top_eV": 2.93, "neighbours_at_the_top_Å": "O 1.92, O 1.93, Hf 2.49, O 2.75", "next_site_eV": 1.99, "neighbours_there_Å": "O 2.03, O 2.10, O 2.21, O 2.28, Hf 2.58", "guest_moves_Å": 2.6, "film's_largest_move_Å": 1.5}, {"top_eV": 2.7, "neighbours_at_the_top_Å": "O 1.94, O 2.00, N 2.54, Hf 2.69, N 2.75", "next_site_eV": 0.66, "neighbours_there_Å": "N 1.99, O 2.07, N 2.10, O 2.20, Hf 2.67", "guest_moves_Å": 3.1, "film's_largest_move_Å": 0.9, "lesser_sites_passed": 4}, {"top_eV": 1.37, "neighbours_at_the_top_Å": "N 2.01, O 2.10, N 2.16, N 2.62, Hf 2.67, O 2.70, Hf 2.77", "next_site_eV": 0.16, "neighbours_there_Å": "N 2.04, N 2.06, N 2.25, O 2.35, O 2.41, Hf 2.73", "guest_moves_Å": 1.2, "film's_largest_move_Å": 1.1}], "film's_bonds_changed_at_the_end": {"broken": {"Hf–O": 4, "Hf–N": 1}, "made": {"Hf–O": 5, "Hf–N": 2}}, "lasting_change_in_the_film_eV": -0.45}}, "cell 2": {"search": "8 paths that a learned potential proposed, 638 pulls (29 of them drawing together atoms of the film that had lost a bond) and 23 bands met 248 sites and 80 converged saddles, in 25,131 force calls, of which the last 7,518 gained little or nothing.", "barrier_eV": {"r²SCAN": 2.95, "r²SCAN+rVV10": 2.88, "PBEsol": 3.06, "HSE06": 3.0, "DD-PBE0": 2.96}, "r²SCAN": {"lowest_site": {"film's_bonds_changed": {"broken": {"Hf–N": 3, "Hf–O": 5, "Si–O": 1}, "made": {"Hf–N": 1, "Hf–O": 5, "Si–O": 1}}, "neighbours_Å": "N 1.90, O 1.96, O 2.13, O 2.17", "guest's_Bader_charge_e": 0.79, "cell's_moment_μB": 0, "highest_filled_level": {"over_the_film's_valence_edge_eV": 1.06, "share_on_the_guest": 0.42}, "lowest_empty_level": {"over_the_film's_valence_edge_eV": 2.39, "share_on_the_guest": 0.46}, "film's_strain_energy_eV": 3.8, "atoms_within_3.6_Å_of_the_guest_xyz": "N 1.60 -0.22 -1.01; O -1.26 -0.43 -1.44; O 1.08 0.33 1.81; O -1.52 -0.11 1.54; O -0.33 -2.45 1.27; Hf 1.98 1.76 -0.88; Hf -1.26 -2.39 -0.77; Hf -1.12 1.46 -2.22; Hf -1.91 1.93 1.10; Si 0.84 1.95 2.11; N 1.00 2.89 0.71; Hf -0.18 -0.99 2.99; O 0.54 -2.90 -1.44; O 0.66 2.77 -1.97; Hf 2.13 -1.93 -2.16; N -1.90 2.92 -0.89"}, "highest_top": {"distance_from_the_lowest_site_Å": 8.0, "film's_bonds_changed_since_then": {"broken": {"Hf–N": 1, "Hf–O": 6}, "made": {"Hf–N": 3, "Hf–O": 5}}, "neighbours_Å": "O 2.12, O 2.13, O 2.15, N 2.21, Hf 2.63", "guest's_Bader_charge_e": 0.9, "cell's_moment_μB": 0.0, "guest's_Hirshfeld_moment_μB": 0.03, "highest_filled_level": {"over_the_film's_valence_edge_eV": 1.36, "share_on_the_guest": 0.67}, "lowest_empty_level": {"over_the_film's_valence_edge_eV": 2.86, "share_on_the_guest": 0.48}, "film's_strain_energy_eV": 1.47, "atoms_within_3.6_Å_of_the_guest_xyz": "O 1.03 1.70 -0.72; O 1.84 -0.60 -0.91; O 0.15 -1.02 1.88; N -1.62 -1.20 -0.90; Hf 1.31 -2.21 0.57; Hf -1.78 -1.56 1.39; O -1.04 1.80 1.86; Si 2.32 0.95 -1.37; O -1.31 2.24 -1.36; Hf -0.40 2.96 0.33; O -3.07 0.23 0.54; Si -3.15 -0.43 -0.97; O -0.37 -3.33 0.58; O 1.00 -2.92 -1.50"}, "hops": [{"top_eV": 2.69, "top_is": "the highest point of a pull or a band, as no saddle converged", "neighbours_at_the_top_Å": "N 1.93, O 2.14, O 2.20, O 2.21, Hf 2.70, N 2.74, Hf 2.82", "next_site_eV": 0.92, "neighbours_there_Å": "N 1.98, O 2.02, N 2.02, Hf 2.56, O 2.61, Hf 2.67, N 2.76", "guest_moves_Å": 2.2, "film's_largest_move_Å": 1.3}, {"top_eV": 2.89, "neighbours_at_the_top_Å": "O 1.95, N 2.22, N 2.25, O 2.29, O 2.48, Hf 2.65, Hf 2.94", "next_site_eV": 1.64, "neighbours_there_Å": "N 1.96, N 2.15, O 2.20, O 2.27, N 2.51, Hf 2.72", "guest_moves_Å": 1.9, "film's_largest_move_Å": 1.6, "lesser_sites_passed": 2}, {"top_eV": 2.58, "neighbours_at_the_top_Å": "N 1.98, O 2.17, N 2.21, O 2.28, O 2.63", "next_site_eV": 2.0, "neighbours_there_Å": "O 2.09, O 2.21, O 2.26, N 2.33, Si 2.39, N 2.41", "guest_moves_Å": 1.4, "film's_largest_move_Å": 1.3}, {"top_eV": 2.69, "neighbours_at_the_top_Å": "N 1.85, O 2.14, O 2.18, Si 2.23, O 2.69", "next_site_eV": 1.68, "neighbours_there_Å": "N 1.78, O 2.10, O 2.12, Si 2.38", "guest_moves_Å": 2.5, "film's_largest_move_Å": 1.6, "lesser_sites_passed": 4}, {"top_eV": 2.22, "neighbours_at_the_top_Å": "O 2.02, N 2.04, O 2.06, O 2.53", "next_site_eV": 1.71, "neighbours_there_Å": "N 1.83, O 2.13, O 2.14, Hf 2.85", "guest_moves_Å": 0.8, "film's_largest_move_Å": 1.2}, {"top_eV": 2.95, "neighbours_at_the_top_Å": "O 2.12, O 2.13, O 2.15, N 2.21, Hf 2.63", "next_site_eV": 1.29, "neighbours_there_Å": "O 2.06, O 2.14, O 2.16, O 2.19, N 2.20, O 2.23, Hf 2.56, Hf 2.69", "guest_moves_Å": 3.0, "film's_largest_move_Å": 0.9, "lesser_sites_passed": 3}], "film's_bonds_changed_at_the_end": {"broken": {"Hf–N": 2, "Hf–O": 6}, "made": {"Hf–N": 3, "Hf–O": 4}}, "lasting_change_in_the_film_eV": -0.64}}}, "run_times": ["further relaxations at one charge, in r²SCAN at the searches' cutoff, in our DFT code, 2 runs (111 atoms): 145 to 192 s each on one H100.", "a stretch of the search for hops, in r²SCAN at the searches' cutoff, in our DFT code, 5 runs (111 atoms): 624 to 2,820 s each on one H100.", "searches for saddles and their ends with a learned potential, and not DFT, 4 runs (111 atoms): 240 to 380 s each on one shared H100.", "saddles from proposed paths, in r²SCAN at the searches' cutoff, in our DFT code, 2 runs (111 atoms): 290 to 806 s each on one H100.", "bands that could complete a lower chain, in r²SCAN at the searches' cutoff, in our DFT code, 2 runs (111 atoms): 99 to 166 s each on one H100.", "single points in r²SCAN, with the search for lower states, in our DFT code, 8 runs (110 to 111 atoms): 114 to 3,872 s each on 8 vCPUs (AMD EPYC 9755).", "single points in r²SCAN, then r²SCAN+rVV10, then PBEsol, with the search for lower states, in our DFT code, 5 runs (111 atoms): 371 to 1,968 s each on 8 vCPUs (AMD EPYC 9755).", "single points in HSE06, then DD-PBE0, with the search for lower states, in our DFT code, 5 runs (111 atoms): 45 to 88 s each on one H100.", "relaxations of the film with the guest taken out, in r²SCAN at the searches' cutoff, in our DFT code, 2 runs (110 atoms): 377 to 610 s each on 4 vCPUs (AMD EPYC 9755)."]}